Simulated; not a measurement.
{"formula": "Sc5Co2Ag", "space_group": "I4/mcm", "property": "magnetic ordering temperature, exchange couplings and magnons", "method": {"name": "r²SCAN linear response, with a classical Monte Carlo", "program": "The DFT code and UppASD 6.0.2"}, "notes": ["The spins are turned slightly, with all the electrons free to relax, and the energy is mapped on E = −Σ J e·e over pairs of unit vectors, so a positive J favours parallel spins.", "The Curie–Weiss temperature is much rougher than an ordering temperature, and can have the wrong sign where couplings compete.", "A coupling's neighbours are the number of such pairs that an atom of its first site has, on average.", "An element's sites are numbered as they come in the structure.", "The remaining notes are on the crystal's structure and ground state.", "r²SCAN puts the magnetic metals Cr, Fe and Co too low in energy beside many of their compounds, so one that has been made can seem unstable, most of all where that element is among its competing phases.", "r²SCAN can give a metal moments that are too large, or that the real one lacks, and can choose the wrong order."], "caution": "Some of these results are doubtful; see the notes after them.", "values": {"curie_temperature_K": 67, "mean_field_temperature_K": 88, "curie_weiss_temperature_K": 88, "model_keeps_the_order": true, "magnon_bandwidth_meV": 126, "mean_spins_by_hirshfeld_partitioning_μB": {"Co": 0.59}, "chief_couplings": [{"pair": "Co–Co", "distance_Å": 2.8, "neighbours": 1, "J_meV": 8.6}, {"pair": "Co–Co", "distance_Å": 3.92, "neighbours": 4, "J_meV": 0.01}, {"pair": "Co–Co", "distance_Å": 6.28, "neighbours": 4, "J_meV": 1.7}, {"pair": "Co–Co", "distance_Å": 6.38, "neighbours": 2, "J_meV": -0.44}, {"pair": "Co–Co", "distance_Å": 7.32, "neighbours": 1, "J_meV": -1.0}, {"pair": "Co–Co", "distance_Å": 7.82, "neighbours": 4, "J_meV": 0.31}, {"pair": "Co–Co", "distance_Å": 7.82, "neighbours": 4, "J_meV": 0.17}, {"pair": "Co–Co", "distance_Å": 7.9, "neighbours": 4, "J_meV": 0.47}, {"pair": "Co–Co", "distance_Å": 9.53, "neighbours": 8, "J_meV": 0.21}]}, "structure": {"cell": {"a": 7.16, "c": 11.924}, "sites": [["Sc", "4c", 0, 0, 0], ["Sc", "16l", 0.1562, 0.6562, 0.1359], ["Co", "8h", 0.3617, 0.8617, 0], ["Ag", "4a", 0, 0, 0.25]], "relaxed_in": "r²SCAN", "starting_structure": "a calculated one from the Alexandria database"}, "ground_state": {"method": "r²SCAN", "program": "dft", "energy_above_hull_meV_per_atom": 59, "magnetic_order": "ferrimagnetic", "kind_of_order_is_decided_in_this_method": false}, "notes_on_the_results": {"notes": ["In this calculation it is a metal. The moments on Sc1 (0.22 μB) and Sc2 (0.18 μB) count as induced, and not as spins. Induced moments are by Hirshfeld's partitioning. The spins of Co are given the atoms' own moments, by Hirshfeld's partitioning, since the DFT code's figure for the moment that turns with each is much smaller, or of the other sign. The magnons depend on that choice, and are rough.", "All of one atom's couplings add up to: Co +22.8 meV. The model fades them out between 12 and 24 Å, and each sum is of the faded ones, though the chief couplings are given whole.", "In the model this order is stable against every small turn, so no spiral, canting or other order lies lower.", "Moments this small change their size as they turn, which the model leaves out, so the temperatures may be wrong by a factor of two or more.", "The magnons are from linear spin-wave theory without anisotropy, and the stiffness D of ħω = Dq² is 2560 meV Å², the geometric mean of three principal values that run from 1700 to 5500. That is an exchange stiffness A of 1.6 pJ/m. The stiffness is for the crystal's own net moment, which is 0.20 times the sum of the model's spins. With the two so far apart, neither stiffness is given as a value. The higher magnons would be broadened by the electrons' spin flips. The model holds these small moments at a fixed size, so its magnons may be far off.", "The response is on a k-mesh of 343 points, with a smearing of 0.1 eV.", "A metal's distant couplings converge slowly. In our test on 142 metals of up to 16 atoms, by the force theorem, a k-mesh 1.5 times as fine, with the couplings faded out by 36 Å, changed the mean-field temperature by a median 1%. It changed those stiffnesses and magnon speeds that we would give as values by a median 3%, and one in ten by over 14%, and it reversed the order's stability against small turns in 9 of the metals.", "The remaining notes are on the crystal's structure and ground state.", "The magnetic order is undecided, since the lowest states are too close to rank with confidence."]}, "run_times": {"this_property": ["r²SCAN single point (16 atoms, 75 k-points, spin-polarised, light settings): 23 s on 4 vCPUs (AMD EPYC).", "r²SCAN single point with exchange couplings (16 atoms, 7×7×7 k-mesh, spin-polarised): 28 min on 16 vCPUs (Intel Xeon).", "UppASD, classical Heisenberg Monte Carlo temperature scan with the model's ground state and spin waves (4 spins and 1,502 couplings per cell, supercells of some thousands of spins): 5.7 min on 2 vCPUs (AMD EPYC).", "Together these used 7.6 vCPU-hours."]}}